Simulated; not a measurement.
{"formula": "GaAl3", "space_group": "I4/mmm", "property": "relaxed structure and formation energy", "method": {"name": "r²SCAN", "program": "dft", "known_error": "On alloys and other crystals with few anions or none in our tests, it missed measured formation enthalpies by 0.05 eV per atom and volumes by 1.5% on average. Its competing phases and elements may have used any of our builds. Put on one zero, their energies agreed within 0.13 meV per atom in nine of ten, but about one magnetic run in fifty ended in another state."}, "notes": ["A learned potential took the relaxation's first steps, and DFT finished it. No distortion of lower symmetry was looked for, except any that an order of spins or orbitals brings, so the crystal may be unstable against one.", "The hull is built from a list of measured and predicted phases of these elements, in the same method. Most of those were relaxed by a learned potential and then loosely by DFT, which in a few left the potential's cell as it was.", "The states at the Fermi level are averaged over about 0.1 eV.", "A label such as Al1 counts that element's sites, in the structure's order.", "The formation energy is relative to α-Ga and fcc Al."], "values": {"formation_energy_eV_per_atom": 0.054, "energy_above_hull_meV_per_atom": 54, "cohesive_energy_eV_per_atom": 3.35, "band_gap_eV": 0.0, "states_at_fermi_level_per_eV_per_atom": 0.37, "unenhanced_sommerfeld_coefficient_mJ_per_K2_per_mol_of_atoms": 0.86, "density_g_per_cm3": 3.87, "volume_Å3_per_atom": 16.15, "magnetic_order": "none", "dimensions_of_bonding": 3, "is_polar": false, "nearest_neighbours_Å": {"Al–Al": 2.83, "Ga–Al": 2.83}, "neighbours": {"Ga": "12 Al (4 at 2.83 and 8 at 2.84 Å) [cuboctahedron]", "Al1": "4 Ga at 2.83 Å and 8 Al at 2.84 Å [cuboctahedron]", "Al2": "8 Al (4 at 2.83 and 4 at 2.84 Å) and 4 Ga at 2.84 Å [cuboctahedron]"}, "shortest_distances_of_other_pairs_Å": {"Ga–Ga": 4.0}, "lowest_mixture_of_other_formulas": [{"formula": "Al", "share_of_atoms": 0.75}, {"formula": "Ga", "share_of_atoms": 0.25}], "energy_above_that_mixture_meV_per_atom": 54}, "structure": {"cell": {"a": 3.999, "c": 8.079}, "sites": [["Ga", "2a", 0, 0, 0], ["Al", "2b", 0, 0, 0.5], ["Al", "4d", 0, 0.5, 0.25]], "relaxed_in": "r²SCAN", "before_relaxation": {"source": "a calculated one from the Alexandria database", "space_group": "I4/mmm", "cell": {"a": 3.983, "c": 8.522}, "sites": [["Ga", "2a", 0, 0, 0], ["Al", "2b", 0, 0, 0.5], ["Al", "4d", 0, 0.5, 0.25]]}}, "notes_on_the_results": {"notes": ["Another structure of this formula, one from the Materials Project in space group Pm-3m, lies 3 meV per atom above the crystal, which counts as a tie, and has nearly the same volume.", "No moments survive from a start with parallel spins."]}, "run_times": {"relaxation_and_ground_state": ["The learned potential PET-MAD, first guess at the structure, which DFT may not use (4 atoms): 11 s on 4 vCPUs (Intel Xeon).", "r²SCAN single point, 3 runs (4 atoms): from 3 s (128 k-points, spin-polarised) to 6 s (600 k-points, spin-polarised, light settings) on 4 vCPUs, summing to 13 s.", "r²SCAN relaxation (4 atoms, 600 k-points, 8 steps): 9 s on 4 vCPUs (Intel Xeon).", "r²SCAN relaxation (4 atoms, 3,200 k-points, 9 steps): 7 s on 16 vCPUs (Intel Xeon).", "r²SCAN single point with band energies (4 atoms, 800 k-points, bands at 278 k-points): 9 s on 4 vCPUs (Intel Xeon).", "Together these used 4.7 vCPU-minutes."]}}